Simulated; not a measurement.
{"title": "Ta dissolved in IrO₂", "series": ["Guests in IrO₂, between the sites", "Guests in IrO₂, on the Ir site", "Ta in conducting borides, oxides and phosphides, between the sites", "Ta in conducting borides, oxides and phosphides, on a metal's site"], "method": "Plane-wave PAW DFT in our DFT code, in a neutral periodic cell of the ideal crystal, of fixed size, at 0 K, with no zero-point energy or spin–orbit coupling. The learned potentials PET-MAD-S 1.6 and PET-OMat-S 1.0 proposed starting structures, and give none of the values. r²SCAN relaxed them with quicker settings: a 2×2×2 k-mesh, a smearing of 0.2 eV, coarser grids, larger cores for a host's late metals, and plane waves that fade out around 390 eV. r²SCAN's energies are single points at those structures, on a 5×5×5 mesh (interpolated from a coarser one) with that cutoff at 570 eV and a search for lower electronic and magnetic states, and are extrapolated from a smearing of 0.1 eV to none. PBEsol, RPBE and optB86b-vdW gave single points on the coarse mesh, with spin only where r²SCAN has moments and with those structures stretched to each one's own lattice, and take r²SCAN's correction for the mesh. Tantalum has 13 valence electrons.", "definitions": "A solution energy is that of putting one guest atom in the crystal, and is positive where that costs energy. The guest comes from body-centred cubic Ta. A removed host atom goes to a reservoir at either of two limits. Each is where the host meets that pure element (face-centred cubic Ir; O₂ gas) or, if that comes first, where the other element's vacancies cost nothing. Each method has its own limits, which are named as in r²SCAN. These are outer bounds, which ignore antisites, the host's other compounds and any that the guest would form. A relaxation volume is by how much the defect would swell the crystal at a fixed shape (which the bulk modulus also assumes), from the cell's pressure. The strain energy is roughly what that swelling would take off the solution energy, and hasn't been taken off. A route's highest saddle includes the making of any vacancy, and so is its activation energy in equilibrium, along its easiest direction. Routes and sites that aren't listed aren't compared, and may be lower.", "known_errors": "These solution energies haven't been checked against measurements. Interstitials' barriers in compounds haven't been checked against measurements. In compounds, activation energies were on average 51% off the measured ones, and 9 of 10 were too high. That misses our mark for the values. In tests, a final mesh 1.6 times as dense moved 9 solution energies by 0.03 eV on average (0.9% of their size, and 0.06 eV at most). Cells of twice the size moved 15 solution energies by 0.05 eV on average (1.4% of their size, and 0.19 eV at most). VASP in our DFT code's place moved 9 solution energies by 0.01 eV on average (0.3% of their size, and 0.03 eV at most).", "doubts": ["Some of these results are doubtful; see the notes after them."], "host": {"name": "IrO₂", "structure": "rutile", "space_group": "P4_2/mnm (136)", "r²SCAN lattice constants, Å": [4.488, 4.488, 3.161], "r²SCAN bulk modulus, GPa": 305, "supercell": "144 sites, at least 12.69 Å from their images", "formation energy, eV per atom": {"r²SCAN": -0.95, "PBEsol": -0.88, "RPBE": -0.61, "optB86b-vdW": -0.95}, "r²SCAN mean Bader charges, e": {"Ir": 1.86, "O": -0.93}, "r²SCAN chemical potentials, in eV from the pure elements'": {"Ir-rich": {"Ir": 0.0, "O": -1.43}, "O-rich": {"Ir": -2.86, "O": 0.0}}}, "sites": {"on the Ir site": {"solution energy, eV": {"against pure Ir": {"r²SCAN": -6.34, "PBEsol": -5.7, "RPBE": -5.94, "optB86b-vdW": -5.91}, "Ir-rich": {"r²SCAN": -6.34, "PBEsol": -5.7, "RPBE": -5.94, "optB86b-vdW": -5.91}, "O-rich": {"r²SCAN": -9.19, "PBEsol": -8.35, "RPBE": -7.76, "optB86b-vdW": -8.75}}, "agreement": "r²SCAN, PBEsol, RPBE and optB86b-vdW put its value against pure Ir from -6.34 to -5.70 eV, a spread of 10% of r²SCAN's value.", "in r²SCAN": {"guest's nearest atoms' distances, Å": {"O": [1.97, 1.97, 1.98, 1.98, 1.98, 1.98]}, "guest's Bader charge, e": 3.02, "guest's Bader volume, Å³": 9.1, "guest's moment, μB": 0.0, "relaxation volume, Å³": 3.9, "those distances in the perfect crystal, Å": {"O": [1.96, 1.96, 1.99, 1.99, 1.99, 1.99]}, "guest's distance from the site, Å": 0.0, "largest move of a host atom, Å": 0.05, "strain energy of the fixed cell, eV": 0.01, "atoms around the guest (x y z from it, Å)": "O 1.39 1.40 0.00; O -1.39 -1.40 0.00; O -0.88 0.88 -1.53; O 0.88 -0.88 -1.53; O -0.88 0.88 1.54; O 0.88 -0.88 1.54; Ir 0.00 0.00 -3.15; Ir 0.00 0.00 3.16; O -3.13 1.41 0.00; O 3.13 -1.41 0.00; O -1.41 3.13 0.00; O 1.41 -3.13 0.00"}}, "added, as an interstitial": {"solution energy, eV": {"r²SCAN": -0.24, "PBEsol": 0.44, "RPBE": 0.32, "optB86b-vdW": 0.2}, "agreement": "r²SCAN, PBEsol, RPBE and optB86b-vdW put it from -0.24 to 0.44 eV, a spread of 283% of r²SCAN's value, and differ on its sign.", "in r²SCAN": {"form": "The guest lies off the sites, 1.63 Å from the nearest.", "guest's nearest atoms' distances, Å": {"O": [2.04, 2.04, 2.13, 2.13, 2.13, 2.13], "Ir": [2.5, 2.5]}, "guest's Bader charge, e": 2.5, "guest's Bader volume, Å³": 9.1, "guest's moment, μB": 0.0, "relaxation volume, Å³": 14.7, "atoms around the guest (x y z from it, Å)": "O -1.20 -1.65 0.00; O 1.20 1.64 0.00; O 1.28 -0.72 1.54; O -1.28 0.71 1.54; O -1.28 0.71 -1.54; O 1.28 -0.72 -1.54; Ir 2.50 0.02 0.00; Ir -2.50 -0.02 0.00; Ir 0.05 2.29 1.59; Ir 0.05 2.29 -1.59; Ir -0.05 -2.30 1.59; Ir -0.05 -2.30 -1.59; O -0.84 3.11 0.00; O 0.84 -3.12 0.00", "strain energy of the fixed cell, eV": 0.13}}}, "compared": {"Ir-rich": {"lowest of these sites": {"r²SCAN": "Ir site", "PBEsol": "Ir site", "RPBE": "Ir site", "optB86b-vdW": "Ir site"}, "each route's highest saddle over the guest on its lowest site, eV": {"as an interstitial": {"r²SCAN": 6.86, "PBEsol": 7.01, "RPBE": 6.94, "optB86b-vdW": 6.94}, "by Ir vacancies": {"r²SCAN": 8.38, "PBEsol": 7.34, "RPBE": 6.0, "optB86b-vdW": 7.28}}, "lowest of these routes": {"r²SCAN": "as an interstitial", "PBEsol": "as an interstitial", "RPBE": "by Ir vacancies", "optB86b-vdW": "as an interstitial"}}, "O-rich": {"lowest of these sites": {"r²SCAN": "Ir site", "PBEsol": "Ir site", "RPBE": "Ir site", "optB86b-vdW": "Ir site"}, "each route's highest saddle over the guest on its lowest site, or in a pair with a vacancy where that lies lower, eV": {"as an interstitial": {"r²SCAN": 9.79, "PBEsol": 10.44, "RPBE": 9.42, "optB86b-vdW": 10.59}, "by Ir vacancies": {"r²SCAN": 5.59, "PBEsol": 5.45, "RPBE": 4.84, "optB86b-vdW": 5.26}}, "such a pair's depth under the lowest site, with its vacancy paid for and with no clusters, eV": {"on Ir sites": {"r²SCAN": 0.07, "PBEsol": 0.77, "RPBE": 0.66, "optB86b-vdW": 0.81}}, "lowest of these routes": {"r²SCAN": "by Ir vacancies", "PBEsol": "by Ir vacancies", "RPBE": "by Ir vacancies", "optB86b-vdW": "by Ir vacancies"}}}, "notes_on_the_results": {"doubts": ["The route as an interstitial has doubts, which its own record lists."]}, "run_times": ["r²SCAN relaxation of the perfect supercell, in our DFT code (144 atoms): 59 s on 16 vCPUs (AMD EPYC).", "r²SCAN single points at the full cutoff, on the fine mesh with a search for lower electronic states, and on the coarse mesh, in our DFT code, 6 runs (144 to 145 atoms): 539 to 2,235 s each on 32 vCPUs (AMD EPYC, Intel Xeon).", "single points in PBEsol, RPBE, optB86b-vdW, in our DFT code, 3 runs (144 to 145 atoms): 159 to 4,185 s each on 8 vCPUs (AMD EPYC, AMD EPYC 9755, Intel Xeon).", "relaxations of a reference crystal or molecule in each functional, in our DFT code, 8 runs (1 to 6 atoms): 8 to 46 s each on 8 vCPUs (AMD EPYC).", "a search for single sites' forms with the learned potential PET-MAD-S 1.6, which only proposes structures (144 atoms): 162 s on 4 vCPUs (AMD EPYC).", "r²SCAN relaxations of one site, in our DFT code (144 atoms): 153 s on 8 vCPUs (AMD EPYC).", "a search for forms and paths with the learned potential PET-MAD-S 1.6, which only proposes structures (145 atoms): 2,200 s on 8 vCPUs (AMD EPYC).", "a stretch of the search for the lowest path, which is many r²SCAN relaxations and elastic bands, in our DFT code, 4 runs (145 atoms): 1,860 to 5,206 s each on 16 vCPUs (AMD EPYC, Intel Xeon)."]}